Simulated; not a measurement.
{"material": "amorphous SiO₂/largely crystalline HfO₂ with an oxide layer of 75% Li and 25% Ba", "family": "dipole layers between amorphous silica and largely crystalline hafnia", "design": {"dopant": "Li", "codopant": "Ba", "share": 25}, "added_cations_1e14_per_cm2": {"Ba": 1.81, "Li": 5.44}, "method": "Learned potentials made this structure. NEP89 quenched the two films, and PET-MAD relaxed them, and then, with every mass set to 25 u, melted the middle of the stack at 5000 K, held it at 3200 K for 4.5 ps, cooled it to 1400 K in 9 ps and then to 100 K, and relaxed it. r²SCAN at 500 eV (PAW, Γ point, dipole correction) then relaxed it for up to 12 steps, towards 0.12 eV/Å. Atoms tagged 0 stayed where the potentials put them, and those tagged 2 moved as one body. The undoped stacks' and crystalline oxides' values were calculated beforehand in the DFT code, with the same PAW files. A threshold shift is the vacuum step of a blank, which is the same stack with a layer of HfO₂, less this stack's.", "check_against_measurements": "This method missed its check: for six elements, differences between mean shifts were 0.32 V off, where 0.25 was allowed and predicting no change gives 0.44. That supports a large change's direction, and not its size. The other quantities are unchecked. No measured shift was compared for Ba. No measured shift was compared for Li.", "limits": "There is no silicon channel, gate metal or fixed charge, and the layer was put at the interface by hand. The potentials have no explicit long-range electrostatics. PET-MAD's energies favour large dipoles more than r²SCAN's do, so it probably exaggerates differences between layers. The slab's free faces can set its gap. The melt's height is fixed by an assumed volume for each oxide, which the added thickness mostly repeats.", "note": "This is one small glass. Its step scatters from glass to glass by 0.6 to 1.2 V, depending on the layer, so only the mean of many is a prediction. A state's shares are as the DFT code divides it among the atoms, and another division would give other shares.", "zero_of_the_shifts": "The blank only adds HfO₂ to HfO₂, which should shift nothing, yet its vacuum step lies 0.26 ± 0.05 V from that of the stack with no layer, for an unknown cause. So the zero of these shifts is unsure by about that much, and those from the blank were mostly more negative than the measured ones.", "threshold_shift_of_all_cells_V": {"mean": -1.077, "standard_error": 0.077, "cells": 126, "mean_from_the_stack_with_no_layer": -0.805}, "r2SCAN": {"vacuum_step_hafnia_less_silica_eV": -1.006, "slab_gap_eV": 3.903, "highest_filled_state_shares": {"O": 0.93, "Si": 0.04, "Hf": 0.0, "Li": 0.03, "Ba": 0.0}, "lowest_empty_state_shares": {"O": 0.4, "Si": 0.0, "Hf": 0.6, "Li": 0.0, "Ba": 0.0}, "threshold_shift_V": 0.232, "largest_force_left_eV_per_angstrom": 0.11, "dopants": {"Ba": {"effective_coordination_number": 4.76, "oxygen_bond_angstrom": 2.709, "share_of_its_oxygens_on_Si": 0.78, "share_of_its_oxygens_on_Hf": 0.33}, "Li": {"effective_coordination_number": 2.89, "oxygen_bond_angstrom": 1.926, "share_of_its_oxygens_on_Si": 0.5, "share_of_its_oxygens_on_Hf": 0.67}}, "Si_O_Si_bridges": 42, "oxygens_on_one_Si": 12, "O_O_bonds": 0}, "structure_from_the_learned_potentials": {"cell_angstrom": [10.5, 10.5, 28.0], "elements": "O O O O O O Si O O O O Si O Si O O O O O O Si Si O O O Si O O Si Si O O Si O O O Si Si O O O Si O Si O Si O O O O O Si Si Si O O Si Si O Si O Si O Si O O O Si O O O Si O O O Hf O O O Hf Hf Hf O O O Hf Hf O O O O O O O O O O O Hf O O Hf O Hf O Hf O O Hf Hf O O Hf O O Hf Hf Hf O O O O O Hf Hf Hf O O O O O O Hf O O O Hf Hf O O Hf Hf O O Li O O Li O Li Li Ba O Li Ba O Li", "tags": "1000110101101101010001000110101111010011010010111001100011011011001000101211222212112122121222211111122121122121211221122221211112122112111222121111111111111", "positions_angstrom": [[1.37, 3.509, 14.143], [0.661, 9.747, 8.131], [6.392, 0.08, 5.866], [7.056, 6.276, 7.756], [8.824, 1.253, 13.591], [6.774, 4.372, 9.82], [3.548, 4.322, 8.378], [10.042, 10.011, 15.285], [1.014, 5.761, 5.508], [1.749, 9.406, 10.611], [5.845, 7.135, 14.138], [2.032, 4.522, 5.807], [5.035, 6.666, 11.594], [8.18, 9.164, 11.726], [0.21, 8.219, 6.013], [8.891, 2.113, 9.428], [8.786, 9.761, 6.856], [3.765, 5.398, 9.576], [6.623, 9.384, 8.281], [3.448, 2.837, 9.025], [7.683, 5.137, 8.687], [6.356, 6.734, 12.658], [4.848, 4.446, 7.409], [6.923, 8.059, 5.931], [3.56, 4.6, 5.156], [10.408, 5.702, 9.406], [4.962, 4.006, 11.553], [0.083, 6.417, 7.92], [1.478, 10.372, 9.436], [8.781, 2.547, 7.881], [9.073, 9.073, 10.427], [2.715, 5.376, 11.966], [10.02, 0.098, 13.784], [9.38, 9.394, 12.891], [0.452, 0.403, 5.753], [0.231, 5.458, 12.751], [10.4, 6.648, 6.31], [6.131, 1.59, 6.434], [0.282, 4.071, 9.555], [5.907, 7.127, 16.85], [1.228, 3.154, 5.358], [0.134, 4.534, 14.061], [7.602, 1.926, 6.993], [0.953, 1.858, 6.319], [0.791, 6.512, 10.498], [5.069, 4.354, 5.802], [8.809, 5.822, 9.664], [7.476, 7.721, 12.121], [6.196, 4.518, 15.713], [2.431, 1.623, 6.929], [10.278, 2.245, 7.374], [10.358, 2.572, 10.092], [8.872, 2.66, 12.776], [3.51, 1.493, 8.121], [5.62, 2.829, 5.482], [5.017, 1.381, 7.587], [5.797, 8.118, 15.486], [6.591, 4.103, 11.439], [8.871, 6.285, 5.823], [4.091, 5.344, 11.183], [0.909, 1.394, 9.768], [7.275, 6.494, 6.165], [7.384, 2.817, 12.058], [1.385, 6.347, 12.055], [2.263, 4.556, 7.419], [8.531, 4.134, 7.749], [6.881, 10.134, 11.729], [10.399, 9.663, 6.686], [6.222, 5.468, 5.41], [3.064, 0.186, 8.93], [1.677, 7.695, 12.805], [7.186, 9.444, 6.746], [8.972, 6.794, 17.066], [3.912, 10.185, 22.832], [7.094, 9.101, 15.472], [8.931, 7.891, 18.769], [9.149, 2.538, 20.831], [7.409, 7.745, 22.787], [7.414, 10.188, 22.835], [5.66, 3.786, 22.415], [7.494, 0.166, 17.597], [7.411, 1.127, 21.31], [3.66, 3.709, 17.816], [7.644, 1.392, 19.173], [3.91, 2.492, 22.782], [7.239, 5.366, 17.202], [3.915, 6.372, 21.309], [9.162, 0.008, 21.021], [10.029, 2.649, 11.66], [3.909, 4.935, 22.84], [9.317, 9.469, 17.645], [2.155, 2.532, 20.83], [0.415, 4.932, 22.844], [9.157, 7.786, 20.829], [5.664, 0.009, 21.018], [1.595, 9.27, 17.878], [0.426, 1.316, 19.093], [8.891, 4.248, 17.507], [2.134, 2.655, 18.55], [7.307, 6.536, 19.117], [3.799, 8.857, 18.837], [5.664, 9.037, 22.407], [5.657, 2.535, 20.827], [2.12, 1.849, 14.856], [7.41, 4.937, 22.844], [9.29, 2.614, 18.651], [6.475, 1.524, 16.462], [0.405, 2.49, 22.785], [9.159, 3.787, 22.419], [5.654, 8.066, 18.744], [5.663, 5.256, 21.025], [3.486, 1.117, 18.588], [7.412, 6.375, 21.315], [0.265, 6.825, 19.142], [4.346, 8.875, 15.473], [2.165, 9.034, 22.407], [0.415, 6.369, 21.312], [3.61, 10.101, 17.269], [4.064, 2.151, 15.134], [2.171, 7.781, 20.823], [7.404, 2.494, 22.787], [3.919, 7.743, 22.78], [9.163, 5.26, 21.032], [0.385, 0.187, 17.018], [3.911, 1.123, 21.307], [0.125, 5.491, 17.349], [2.015, 6.285, 17.254], [7.354, 9.113, 19.107], [9.19, 3.777, 13.874], [0.42, 7.74, 22.779], [4.015, 6.454, 19.199], [2.163, 5.254, 21.022], [9.162, 9.038, 22.412], [0.57, 3.974, 18.686], [9.178, 1.424, 17.082], [0.413, 10.181, 22.838], [5.274, 3.065, 16.624], [2.227, 7.568, 18.738], [1.344, 2.15, 16.722], [2.16, 0.006, 21.019], [0.41, 1.122, 21.312], [2.161, 3.786, 22.415], [6.324, 3.971, 18.195], [5.664, 7.784, 20.823], [8.347, 9.824, 9.027], [0.093, 5.374, 15.411], [0.962, 0.757, 13.51], [0.334, 8.684, 11.434], [7.01, 5.268, 12.474], [5.247, 3.964, 19.552], [8.909, 8.502, 15.669], [6.164, 0.699, 13.975], [5.604, 9.821, 17.588], [3.683, 5.52, 17.568], [4.947, 9.119, 10.113], [2.201, 0.003, 15.812], [2.571, 8.533, 14.228]]}, "structure_after_r2SCAN": {"cell_angstrom": [10.5, 10.5, 28.0], "elements": "O O O O O O Si O O O O Si O Si O O O O O O Si Si O O O Si O O Si Si O O Si O O O Si Si O O O Si O Si O Si O O O O O Si Si Si O O Si Si O Si O Si O Si O O O Si O O O Si O O O Hf O O O Hf Hf Hf O O O Hf Hf O O O O O O O O O O O Hf O O Hf O Hf O Hf O O Hf Hf O O Hf O O Hf Hf Hf O O O O O Hf Hf Hf O O O O O O Hf O O O Hf Hf O O Hf Hf O O Li O O Li O Li Li Ba O Li Ba O Li", "tags": "1000110101101101010001000110101111010011010010111001100011011011001000101211222212112122121222211111122121122121211221122221211112122112111222121111111111111", "positions_angstrom": [[0.94, 3.249, 14.183], [0.661, 9.747, 8.131], [6.392, 0.08, 5.866], [7.056, 6.276, 7.756], [8.467, 1.031, 13.42], [6.69, 4.376, 9.75], [3.548, 4.322, 8.378], [9.504, 9.755, 15.194], [1.014, 5.761, 5.508], [1.725, 9.355, 10.597], [5.71, 7.02, 14.065], [2.032, 4.522, 5.807], [4.784, 6.552, 11.609], [7.931, 8.995, 11.564], [0.21, 8.219, 6.013], [8.863, 2.045, 9.399], [8.786, 9.761, 6.856], [3.632, 5.41, 9.566], [6.623, 9.384, 8.281], [3.448, 2.837, 9.025], [7.683, 5.137, 8.687], [6.146, 6.6, 12.573], [4.848, 4.446, 7.409], [6.923, 8.059, 5.931], [3.56, 4.6, 5.156], [10.377, 5.656, 9.39], [4.78, 3.899, 11.428], [0.083, 6.417, 7.92], [1.48, 10.355, 9.44], [8.781, 2.547, 7.881], [8.922, 9.006, 10.332], [2.514, 5.21, 11.974], [9.594, -0.171, 13.699], [9.009, 9.108, 12.825], [0.452, 0.403, 5.753], [0.015, 5.244, 12.699], [10.4, 6.648, 6.31], [6.131, 1.59, 6.434], [0.226, 4.017, 9.582], [5.36, 6.816, 16.728], [1.228, 3.154, 5.358], [-0.243, 4.322, 13.994], [7.602, 1.926, 6.993], [0.953, 1.858, 6.319], [0.715, 6.454, 10.51], [5.069, 4.354, 5.802], [8.788, 5.794, 9.675], [7.19, 7.541, 11.834], [5.561, 4.151, 15.595], [2.431, 1.623, 6.929], [10.278, 2.245, 7.374], [10.308, 2.51, 10.106], [8.597, 2.447, 12.634], [3.51, 1.493, 8.121], [5.62, 2.829, 5.482], [5.017, 1.381, 7.587], [5.34, 7.888, 15.436], [6.41, 4.008, 11.33], [8.871, 6.285, 5.823], [3.881, 5.241, 11.178], [0.899, 1.368, 9.789], [7.275, 6.494, 6.165], [7.169, 2.664, 11.839], [1.181, 6.186, 12.092], [2.263, 4.556, 7.419], [8.531, 4.134, 7.749], [6.633, 9.971, 11.59], [10.399, 9.663, 6.686], [6.222, 5.468, 5.41], [3.064, 0.186, 8.93], [1.393, 7.542, 12.846], [7.186, 9.444, 6.746], [8.314, 6.374, 16.961], [3.208, 9.699, 22.721], [6.603, 8.926, 15.592], [8.272, 7.46, 18.663], [8.444, 2.052, 20.719], [6.704, 7.259, 22.675], [6.71, 9.701, 22.723], [4.955, 3.3, 22.303], [6.858, -0.284, 17.454], [6.707, 0.641, 21.198], [3.033, 3.197, 17.742], [6.961, 0.951, 19.062], [3.206, 2.006, 22.67], [6.607, 4.98, 17.084], [3.21, 5.886, 21.197], [8.457, -0.478, 20.909], [9.874, 2.486, 11.65], [3.205, 4.449, 22.729], [8.726, 9.035, 17.552], [1.45, 2.046, 20.718], [-0.29, 4.446, 22.733], [8.452, 7.3, 20.718], [4.959, -0.477, 20.906], [0.959, 8.8, 17.749], [-0.266, 0.869, 18.986], [8.24, 3.81, 17.352], [1.452, 2.244, 18.504], [6.635, 6.098, 19.007], [3.138, 8.378, 18.756], [4.96, 8.551, 22.295], [4.953, 2.049, 20.715], [1.599, 1.512, 14.821], [6.705, 4.451, 22.733], [8.581, 2.177, 18.542], [5.86, 1.146, 16.363], [-0.3, 2.004, 22.674], [8.454, 3.301, 22.308], [5.005, 7.638, 18.659], [4.959, 4.77, 20.913], [2.761, 0.648, 18.648], [6.707, 5.889, 21.203], [-0.414, 6.37, 19.029], [3.882, 8.59, 15.328], [1.461, 8.548, 22.296], [-0.289, 5.883, 21.2], [2.977, 9.709, 17.273], [3.535, 1.781, 14.992], [1.466, 7.295, 20.711], [6.7, 2.007, 22.676], [3.214, 7.257, 22.669], [8.459, 4.774, 20.921], [-0.214, -0.207, 16.975], [3.207, 0.637, 21.196], [-0.546, 5.057, 17.267], [1.368, 5.773, 17.207], [6.712, 8.675, 18.985], [8.819, 3.578, 13.732], [-0.284, 7.254, 22.667], [3.34, 5.975, 19.093], [1.459, 4.768, 20.91], [8.458, 8.552, 22.301], [-0.12, 3.532, 18.623], [8.528, 1.002, 16.983], [-0.292, 9.695, 22.726], [4.672, 2.684, 16.515], [1.565, 7.101, 18.633], [0.721, 1.749, 16.663], [1.455, -0.48, 20.907], [-0.294, 0.636, 21.2], [1.456, 3.3, 22.303], [5.683, 3.592, 18.088], [4.96, 7.298, 20.711], [8.258, 9.968, 9.029], [-0.451, 5.158, 15.324], [0.555, 0.436, 13.425], [0.227, 8.56, 11.321], [6.794, 5.126, 12.429], [4.567, 3.469, 19.433], [8.421, 8.196, 15.649], [5.762, 0.482, 13.853], [4.932, 9.46, 17.595], [2.99, 5.011, 17.516], [4.838, 8.891, 9.967], [1.657, -0.353, 15.775], [2.129, 8.444, 14.294]]}, "run_times": ["melt and quench of 2 cells with the learned potential PET-MAD, 64 runs (157 atoms): 1,957 to 4,808 s each on 4 vCPUs (AMD EPYC, Intel Xeon).", "r²SCAN relaxation, 126 runs (157 atoms): 85 to 944 s each on 16 vCPUs (AMD EPYC, Intel Xeon).", "HSE06 single point, 4 runs (157 atoms): 383 to 562 s each on 16 vCPUs (AMD EPYC)."]}